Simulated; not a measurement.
{"material": "amorphous As₁₆Te₈₄", "family": "selector and phase-change alloys", "design": {"base": "Te", "second": "As", "second_percent": 16, "third": null, "third_percent": 0, "fourth": null, "fourth_percent": 0}, "nominal_atomic_percent": {"As": 16.0, "Te": 84.0}, "method": "One cell of this glass, which learned potentials quenched from the melt and DFT then relaxed. One cell's values scatter about the glass's. The melts were cooled under a load, which was chosen to bring six trial glasses near their measured densities. So fast a quench leaves more disorder than a real glass has, and the composition may really crystallise or unmix. VASP then calculated the cells in r²SCAN+rVV10 at one k-point, without spin. A cell counts as relaxed if no force is over 0.15 eV/Å. A learned potential proposes how the ions follow a strain or a field, and directions in which it slides are pinned. That can leave one cell's modulus a fifth too high. The moduli are Voigt's averages, an upper bound. Neighbours are counted within 0.4 Å of the sum of their covalent radii but not across four-membered rings, and their means are over the atoms. The mean bond length averages each kind of bond's median. The formation energy is from the elements' crystals and molecules, whose runs had their own cutoff and k-meshes, with no correction. The electrons' responses are plain r²SCAN's. The spectrum is of independent electrons on a finer mesh, with the empty bands raised by HSE06's shift. Tauc's line is fitted where α is 100,000 to 400,000 per cm. The index is at 1550 nm, from that spectrum alone. The index leaves out the defects' absorption, below the Tauc gap or under 0.25 eV in r²SCAN. A nearly gapless cell's index can be a fifth from the others'.", "check_against_measurements": {"summary": "Against measurements on chalcogenide films and glasses, this method's mean error, and its root-mean-square error in a change, were: density 3% low and 4% (32 cases, and 1 with no value); Young's modulus 14% low and 20% (32 cases); index 7% high and 11% (18 cases); dielectric constant κ 4% high and 24% (8 cases, and 2 with no value); Tauc gap 22% low and 29% (27 cases). Over amorphous materials of all sorts, they were 1% high and 2% for 50 bond lengths, and 1% high and 13% for 53 coordination numbers. Between like materials the Tauc gap did no better than predicting no change. There were too few cases to judge dielectric constant κ. No formation energy or thermal conductivity was compared.", "properties": {"density": {"bar": "met", "least_change_taken_as_resolved": "10%"}, "Young's modulus": {"bar": "missed, with an error in a change of 20%, against a bar of 13% and 44% for predicting no change", "least_change_taken_as_resolved": "22%"}, "refractive index": {"bar": "missed, with an error in a change of 11%, against a bar of 3.5% and 22% for predicting no change", "least_change_taken_as_resolved": "13%"}, "mean bond length": {"bar": "missed, with an error in a change of 2.7% among films, against a bar of 2% and 22% for predicting no change", "least_change_taken_as_resolved": "4%"}, "mean coordination number": {"bar": "missed, with an error in a change of 13% (15% among films), against a bar of 10% and 69% for predicting no change", "least_change_taken_as_resolved": "17%"}}, "failed": {"Tauc gap, between like materials": "an error in a change of 29%, against a bar of 9% and 24% for predicting no change"}}, "atoms_in_the_cell": {"As": 16, "Te": 84}, "density_g_per_cm3": 5.628, "youngs_modulus_gpa": 18.158, "mean_coordination": 2.38, "mean_bond_length_angstrom": 2.793, "formation_energy_ev_per_atom": 0.12, "bulk_modulus_gpa": 14.78, "shear_modulus_gpa": 7.009, "failures": [], "structure_from_the_learned_potential": {"cubic_cell_side_angstrom": 14.933, "positions_angstrom": {"As": [[0.078, 7.238, 4.053], [14.672, 13.272, 11.296], [3.984, 12.731, 0.018], [6.077, 8.056, 6.54], [9.86, 6.651, 10.851], [8.162, 0.967, 10.582], [10.417, 2.919, 3.677], [14.589, 7.557, 10.488], [5.41, 9.678, 4.751], [10.121, 4.615, 12.303], [14.257, 10.789, 7.993], [1.282, 13.283, 13.25], [14.208, 10.88, 11.818], [5.488, 10.915, 14.223], [12.711, 11.913, 3.452], [8.398, 2.783, 6.743]], "Te": [[5.524, 0.989, 10.065], [2.635, 1.218, 12.543], [9.82, 9.995, 8.47], [5.415, 14.832, 14.34], [7.197, 11.469, 1.842], [2.229, 10.469, 2.31], [6.137, 3.322, 4.065], [7.637, 0.269, 6.543], [2.429, 4.222, 3.95], [1.086, 5.503, 9.539], [1.34, 10.53, 13.399], [3.388, 7.051, 4.002], [3.735, 3.474, 0.785], [4.886, 3.752, 9.895], [1.908, 1.104, 0.906], [12.742, 11.557, 13.954], [9.127, 13.899, 9.042], [6.048, 5.344, 1.336], [10.556, 13.098, 11.447], [11.342, 1.033, 11.62], [9.686, 6.117, 6.976], [12.928, 6.907, 13.99], [7.601, 3.853, 12.453], [9.622, 0.739, 14.321], [1.715, 13.033, 9.622], [5.47, 3.754, 6.828], [14.476, 4.28, 0.427], [7.576, 0.162, 2.281], [14.314, 2.331, 9.198], [13.152, 0.392, 5.529], [9.479, 10.244, 4.646], [12.713, 8.258, 4.987], [0.282, 9.97, 5.58], [4.074, 11.088, 11.78], [14.715, 1.527, 12.285], [13.987, 4.788, 3.474], [12.428, 8.991, 8.603], [11.02, 2.646, 6.218], [3.929, 6.896, 10.049], [4.294, 12.569, 2.639], [11.408, 8.911, 12.601], [9.08, 3.03, 9.263], [11.253, 9.099, 2.695], [10.161, 5.754, 14.745], [14.345, 13.71, 0.052], [7.744, 2.801, 0.115], [2.981, 10.523, 6.573], [1.919, 1.247, 3.685], [3.596, 7.185, 6.822], [14.751, 6.014, 7.139], [6.425, 10.365, 8.458], [5.103, 0.772, 3.499], [2.667, 3.403, 6.667], [14.327, 3.164, 6.418], [1.155, 9.501, 9.452], [2.86, 13.077, 5.53], [0.177, 8.351, 1.65], [12.264, 0.467, 8.976], [11.616, 5.693, 9.209], [4.138, 8.98, 0.503], [0.726, 7.496, 12.899], [8.735, 8.089, 13.858], [5.948, 6.954, 13.995], [6.246, 8.304, 10.776], [9.242, 10.473, 11.155], [11.809, 2.845, 0.211], [9.748, 11.146, 0.669], [1.953, 5.953, 0.974], [3.707, 3.772, 12.72], [12.475, 1.583, 2.705], [4.356, 14.409, 7.45], [6.221, 12.399, 10.493], [14.394, 4.246, 12.511], [7.705, 13.689, 13.156], [7.42, 6.38, 4.981], [1.98, 0.666, 8.372], [11.227, 5.421, 3.413], [6.849, 11.648, 5.834], [11.55, 12.006, 5.787], [9.3, 14.429, 4.413], [7.712, 6.32, 9.158], [11.068, 13.344, 1.877], [7.323, 8.777, 2.993], [14.658, 13.683, 3.804]]}}, "structure_relaxed_by_dft": {"cubic_cell_side_angstrom": 15.206, "positions_angstrom": {"As": [[15.119, 7.849, 4.112], [14.975, 13.52, 11.424], [3.79, 12.773, 0.38], [6.07, 8.032, 6.693], [10.141, 6.9, 11.228], [8.608, 0.792, 10.999], [10.779, 3.091, 3.773], [14.793, 7.728, 10.731], [5.61, 9.569, 4.761], [10.291, 4.951, 12.791], [14.425, 11.078, 8.453], [1.101, 13.739, 13.5], [14.517, 11.102, 12.091], [5.549, 11.043, 15.092], [12.465, 12.036, 3.328], [8.863, 2.65, 7.223]], "Te": [[6.178, 1.429, 10.09], [2.44, 1.467, 12.362], [10.139, 10.09, 8.515], [5.027, 14.787, 14.423], [7.054, 11.722, 2.026], [2.066, 10.559, 2.525], [6.932, 3.13, 3.908], [8.267, 0.147, 6.754], [2.461, 4.434, 3.886], [1.022, 5.653, 9.828], [1.438, 11.047, 13.623], [3.182, 7.203, 4.067], [3.815, 3.221, 0.672], [4.739, 4.427, 9.911], [2.0, 1.125, 0.472], [12.893, 11.642, 14.116], [9.367, 13.958, 9.539], [6.149, 5.483, 1.272], [10.789, 12.981, 11.848], [11.61, 0.937, 12.223], [9.88, 6.243, 7.273], [13.271, 7.143, 14.227], [7.702, 4.248, 12.523], [10.195, 1.266, 14.686], [2.132, 12.971, 10.331], [5.791, 4.247, 6.216], [14.805, 4.266, 0.518], [7.723, 0.395, 1.877], [14.524, 2.244, 9.307], [13.525, 0.347, 5.402], [9.335, 10.526, 4.807], [12.806, 8.806, 5.117], [0.154, 10.713, 5.989], [4.654, 10.209, 11.94], [14.697, 1.586, 12.448], [14.355, 5.314, 3.909], [12.696, 9.054, 8.694], [11.365, 2.606, 6.367], [3.706, 7.081, 10.1], [4.478, 12.924, 2.962], [11.625, 8.829, 12.561], [10.012, 2.662, 9.676], [11.425, 9.596, 2.782], [10.151, 6.044, 15.181], [14.288, 13.865, 15.161], [7.47, 3.26, 15.07], [2.813, 11.253, 6.751], [1.908, 0.957, 3.327], [3.451, 7.354, 6.859], [0.063, 5.833, 7.19], [6.434, 10.074, 8.327], [5.478, 0.657, 3.466], [3.205, 3.206, 6.25], [14.796, 2.977, 6.535], [1.097, 9.637, 9.655], [2.912, 13.901, 6.128], [15.146, 8.927, 1.707], [12.181, 0.786, 9.103], [11.887, 5.849, 9.618], [4.041, 9.123, 0.969], [0.575, 7.939, 13.208], [8.714, 8.416, 14.177], [6.063, 7.286, 14.381], [6.424, 8.224, 10.647], [9.472, 10.544, 11.169], [11.488, 3.315, 0.704], [9.534, 11.06, 0.506], [2.038, 5.505, 0.645], [3.917, 3.788, 12.542], [12.887, 1.764, 2.968], [5.479, 15.139, 7.821], [5.948, 12.464, 11.054], [14.092, 4.279, 13.012], [7.195, 13.425, 13.354], [8.312, 6.192, 4.713], [2.568, 15.172, 8.732], [11.461, 5.696, 3.907], [6.801, 11.745, 5.773], [11.345, 12.52, 5.644], [9.464, 14.556, 3.903], [7.784, 5.779, 9.042], [10.907, 13.463, 1.652], [7.577, 8.635, 3.225], [15.187, 14.18, 3.522]]}}, "run_times": ["melt and quench on a learned NEP in LAMMPS, and an anneal on PET-MAD-S 1.6, 6 runs (100 atoms): 1,145 to 1,517 s each on 4 vCPUs (AMD EPYC).", "r²SCAN+rVV10 relaxation in VASP, 6 runs (100 atoms): 979 to 3,624 s each on 16 vCPUs (AMD EPYC).", "a step, with no result, 4 runs: 67 to 185 s each on 16 vCPUs (AMD EPYC, Intel Xeon).", "r²SCAN+rVV10 elastic constants in VASP, 6 runs (100 atoms): 976 to 2,079 s each on 16 vCPUs (AMD EPYC, Intel Xeon).", "HSE06 levels in VASP, 4 runs (100 atoms): 238 to 387 s each on 16 vCPUs (AMD EPYC, Intel Xeon).", "r²SCAN optical spectrum in VASP, 4 runs (100 atoms): 508 to 1,016 s each on 16 vCPUs (AMD EPYC, Intel Xeon)."]}